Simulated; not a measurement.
{"formula": "Pt2SnTe3", "space_group": "P-3m1", "property": "Mössbauer parameters", "of": {"nucleus": "119Sn"}, "method": {"name": "r²SCAN+rVV10", "program": "dft", "known_error": "In our tests its isomer shifts missed 27 measured ones by 0.12 mm/s on average, and its splittings were typically a quarter off, and too large for tin(II)."}, "notes": ["The parameters are for atoms at rest. Velocities are for the γ ray of 23.87 keV. The splitting has the sign of eQVzz, for the excited level's tabulated quadrupole moment Q of −132 mb (Stone, IAEA, INDC(NDS)-0833, 2021).", "The isomer shift is against CaSnO₃ or SnO₂, from the density at the nucleus by a straight line that is fitted to the measured shifts of 27 sites. How well it ranks similar crystals hasn't been tested.", "Spin–orbit coupling is left out, which can move the gradients at and beside Pt, Sn and Te. In our tests it moved some heavy elements' by next to nothing, and Bi's in Bi₂Se₃ by over half."], "values": {"sites": {"Sn": {"isomer_shift_mm_per_s": 2.69, "quadrupole_splitting_mm_per_s": null}}}, "structure": {"cell": {"a": 8.001, "c": 5.321}, "sites": [["Pt", "1a", 0, 0, 0], ["Pt", "3e", 0.5, 0, 0], ["Sn", "2d", "1/3", "2/3", 0.2872], ["Te", "6i", 0.171, 0.829, 0.7443]], "relaxed_in": "r²SCAN+rVV10", "starting_structure": "a calculated one from the Alexandria database"}, "ground_state": {"method": "r²SCAN+rVV10", "program": "dft", "energy_above_hull_meV_per_atom": 77, "magnetic_order": "none"}, "notes_on_the_results": {"notes": ["At Sn the calculation gives a quadrupole splitting of 0.00 mm/s, from Vzz = +0.041 along c and η = 0 (a coarser mesh of k-points changes it by 0.03 mm/s), with Vzz in 10²¹ V/m². The mesh changes the quadrupole splitting by more than its size, so it isn't given as a value.", "By Löwdin's projections, Sn's valence shell holds 1.77 s and 2.34 p electrons, of which the p orbital along the axis of Vzz holds 0.78 electrons, and the two across it 0.78 each on average. These counts move charge from anions to cations, so they compare only between sites with like neighbours, and to about 0.03 electron. In our tests an imbalance of under 0.2 electron followed the gradient poorly. In a few test crystals an s electron was worth about +3.6 mm/s of shift, and a p electron −0.4."]}, "run_times": {"this_property": ["r²SCAN+rVV10 single point with electric field gradients, 2 runs (12 atoms): 9 s (288 k-points) and 14 s (768 k-points) on 16 vCPUs (AMD EPYC).", "r²SCAN+rVV10 single point (12 atoms, 288 k-points): 10 s on 16 vCPUs (AMD EPYC).", "Together these used 8.8 vCPU-minutes."]}}